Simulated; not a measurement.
{"formula": "Ni5Pt7", "space_group": "C2/m", "property": "magnetic moments under pressure", "method": {"name": "r²SCAN, from cells of slightly less and more volume with the shape and atoms relaxed, at 0 K", "program": "dft", "known_error": "In our tests of r²SCAN on three strongly magnetic metals, the net moment's fall with pressure was within 12% of the measured one in two of them, but three times too small in YFe₂, and in 29 crystals whose d ln m/d ln V was 1 or more, another meta-GGA found no magnetic order in half, and typically differed by a factor of two in the rest."}, "notes": ["The values leave out spin–orbit coupling.", "The remaining notes are on the crystal's structure and ground state.", "r²SCAN can give a metal moments that are too large, or that the real one lacks, and can choose the wrong order."], "caution": "Some of these results are doubtful; see the notes after them.", "structure": {"cell": {"a": 11.318, "b": 3.772, "c": 8.574, "beta": 116.67}, "sites": [["Ni", "2a", 0, 0, 0], ["Ni", "4i", 0.1655, 0, 0.4959], ["Ni", "4i", 0.2501, 0, 0.2528], ["Pt", "2d", 0, 0.5, 0.5], ["Pt", "4i", 0.0849, 0, 0.7471], ["Pt", "4i", 0.3385, 0, 0.999], ["Pt", "4i", 0.4025, 0, 0.7374]], "relaxed_in": "r²SCAN", "starting_structure": "a calculated one from the Alexandria database"}, "values": {"log_moment_slope_with_log_volume": 0.59, "hydrostatic_bulk_modulus_GPa": 221}, "ground_state": {"method": "r²SCAN", "program": "dft", "energy_above_hull_meV_per_atom": 45, "magnetic_order": "ferromagnetic"}, "notes_on_the_results": {"notes": ["With 2% less and more volume (steps of 0.02 in ln V), and the shape and atoms relaxed, in the same magnetic order, the pressure changes by +4.58 and −4.24 GPa, which is a bulk modulus of 221 GPa. Each 1% of volume changes a by 0.31%, b by 0.39% and c by 0.31%, and the angles too.", "The integral of the spin density's size, which is 0.65 μB per atom, changes by −1.04% when squeezed and by +1.32% when stretched, so d ln m/d ln V is 0.59. The net moment changes by −0.058 and +0.079 μB per formula unit.", "Its elastic constants didn't settle whether the structure is mechanically stable, and these results are for it with its symmetry kept."]}, "run_times": {"this_property": ["r²SCAN relaxation in a fixed cell, 9 runs (12 atoms, 525 k-points, spin-polarised): from 64 s (2 steps) to 3.6 min (5 steps) on 16 vCPUs (Intel Xeon), summing to 20 min."]}}